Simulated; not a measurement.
{"formula": "HfO2", "space_group": "I4_1/amd", "property": "lattice thermal conductivity", "of": {"temperature_K": 300}, "method": {"name": "the phonons' Boltzmann equation with three-phonon, four-phonon and isotope scattering, and wave-like tunnelling between branches, on forces from r²SCAN", "program": "The DFT code, phono3py 4.13 and FourPhonon 1.3, with our own scripts for the force constants", "known_error": "In our test of r²SCAN near 300 K on 44 crystals that are bonded in three dimensions, it lay typically 13% above single crystals' measured values and 50% above polycrystals', and one in ten was off by a factor of 2."}, "notes": ["The conductivity is a mean over directions, for the perfect lattice as it is at 0 K, whether or not that survives to this temperature.", "The force constants were fitted to the forces in 108 randomly displaced supercells, with Born charges found by perturbation theory with r²SCAN.", "The strongest bonds set the cubic forces' share, which says little of a loosely held atom.", "The carriers' medians are weighted by the heat that each mode carries, and that of the free path needn't be the product of the other two. These medians follow whichever modes still carry the heat, so more scattering can raise them.", "The carriers' speed along a direction is only its part that way, and the figures that name no direction are of the mean.", "Branches are counted from the lowest at each wavevector.", "The phonons' mesh has 2,250 wavevectors, and a listed mode's share of the heat is that of all its equivalent wavevectors together. The modes nearest Γ also stand for the longer waves that the mesh misses, so their shares, and those of the lowest frequencies, depend on the mesh.", "Tunnelling between branches is in the conductivity, and is left out of the shares of the heat and of the medians.", "The grains' walls are taken to scatter every phonon. The values by axis within one grain include tunnelling.", "Wavevectors q are in the reciprocal axes of the conventional cell.", "The values leave out spin–orbit coupling.", "The remaining notes are on the crystal's structure and ground state.", "The gap in r²SCAN is typically 20 to 30% too narrow, by our tests."], "caution": "Some of these results are doubtful; see the notes after them.", "values": {"conductivity_W_per_m_K": 16, "conductivity_by_axis_W_per_m_K": {"a": 20, "b": 20, "c": 8.5}, "isotopically_pure_conductivity_W_per_m_K": 16, "conductivity_in_100_nm_grains_W_per_m_K": 11, "conductivity_by_axis_within_one_100_nm_grain_W_per_m_K": {"a": 14, "b": 14, "c": 5.7}, "frequency_below_which_heat_is_carried_in_100_nm_grains_cm-1": {"50%": 99, "90%": 297}, "percent_of_heat_by_the_lowest_three_branches_in_100_nm_grains": 61, "lattice_thermal_diffusivity_mm2_per_s": 7.1, "isochoric_heat_capacity_MJ_per_m3_K": 2.26, "heat_carriers": {"median_free_path_nm": 37, "median_speed_km_per_s": 2.8, "median_lifetime_ps": 11, "percent_of_heat_capacity_that_carries_half_the_heat": 4.0}, "heat_carriers_along_the_best_direction": {"median_speed_km_per_s": 2.2, "median_lifetime_ps": 11, "percent_of_heat_capacity_that_carries_half_the_heat": 2.6}, "heat_carriers_along_the_worst_direction": {"median_speed_km_per_s": 1.8, "median_lifetime_ps": 11, "percent_of_heat_capacity_that_carries_half_the_heat": 1.6}, "frequency_below_which_heat_is_carried_cm-1": {"50%": 75, "90%": 232}, "percent_of_heat_by_frequency_cm-1": {"0 to 50": 29, "50 to 100": 35, "100 to 150": 13, "150 to 200": 8, "200 to 250": 6, "250 to 300": 2, "300 to 350": 1, "350 to 400": 1, "over 400": 5}, "percent_of_heat_by_branch": {"1": 33, "2": 23, "3": 16, "4": 5, "5": 6, "6": 4, "7 to 18": 13}, "modes_that_carry_the_most_heat": [{"branch": 1, "at": "q = (1/15, 0, 0)", "equivalent_wavevectors": 4, "frequency_cm-1": 12, "speed_km_per_s": 2.3, "lifetime_ps": 390, "percent_of_heat": 2.0}, {"branch": 2, "at": "q = (1/15, 0, 0)", "equivalent_wavevectors": 4, "frequency_cm-1": 12, "speed_km_per_s": 2.2, "lifetime_ps": 350, "percent_of_heat": 1.7}, {"branch": 3, "at": "q = (0, 0, 1/5)", "equivalent_wavevectors": 2, "frequency_cm-1": 33, "speed_km_per_s": 5.2, "lifetime_ps": 94, "percent_of_heat": 1.5}, {"branch": 1, "at": "q = (1/15, 0, 1/5)", "equivalent_wavevectors": 8, "frequency_cm-1": 16, "speed_km_per_s": 2.1, "lifetime_ps": 160, "percent_of_heat": 1.3}, {"branch": 3, "at": "q = (1/15, 0, 1/5)", "equivalent_wavevectors": 8, "frequency_cm-1": 45, "speed_km_per_s": 5.5, "lifetime_ps": 23, "percent_of_heat": 1.3}, {"branch": 2, "at": "q = (1/15, 0, 1/5)", "equivalent_wavevectors": 8, "frequency_cm-1": 24, "speed_km_per_s": 2.8, "lifetime_ps": 81, "percent_of_heat": 1.2}, {"branch": 2, "at": "q = (2/15, 1/15, 1/5)", "equivalent_wavevectors": 16, "frequency_cm-1": 43, "speed_km_per_s": 3.9, "lifetime_ps": 26, "percent_of_heat": 1.1}, {"branch": 3, "at": "q = (1/15, 0, 0)", "equivalent_wavevectors": 4, "frequency_cm-1": 37, "speed_km_per_s": 6.5, "lifetime_ps": 25, "percent_of_heat": 1.0}], "heat_capacity_weighted_anharmonic_linewidth_percent_of_frequency": 1.4, "cubic_forces_at_classical_thermal_displacements_percent_of_harmonic": 13, "four_phonon_percent_of_heat_carrying_phonons_scattering": 8, "tunnelling_percent_of_conductivity": 2}, "measured": ["Measured on HfO2 (phase not stated): thermal conductivity 1.14 W/(m K) (298 to 698 K).", "Measured on HfO2 (monoclinic, P21/c): thermal conductivity 1.67 W/(m K) (311 K).", "Measured on HfO2 (phase not stated): thermal conductivity 1.73 W/(m K) (ceramic, density 9.0 g/cm3).", "Measured on HfO2 (monoclinic, P21/c): thermal conductivity 1.14 W/(m K)."], "structure": {"origin_choice": 2, "cell": {"a": 3.993, "c": 10.546}, "sites": [["Hf", "4a", 0, 0.75, 0.125], ["O", "8e", 0, 0.25, 0.0771]], "relaxed_in": "r²SCAN", "starting_structure": "a calculated one from the Open Quantum Materials Database"}, "ground_state": {"method": "r²SCAN", "program": "dft", "energy_above_hull_meV_per_atom": 33, "magnetic_order": "none"}, "notes_on_the_results": {"notes": ["The conductivity would be 10% higher without four-phonon scattering, and 2% lower in the relaxation-time approximation.", "Our own correction for the longest sound waves, which phono3py's mesh samples poorly, gives 6% of the conductivity.", "By the fitted force constants, the lowest optical mode at Γ is 117 cm⁻¹, moving the atoms mostly perpendicular to c, with 89% of its kinetic energy on Hf and 11% on O; and the lowest mode of the waves that double the cell, at the zone-boundary point q = (0, 0, 1), is 36 cm⁻¹, moving the atoms mostly perpendicular to c, with 84% of its kinetic energy on Hf and 16% on O. Under 40 cm⁻¹ the fit can be off by tens of cm⁻¹, and can hide a weak instability. A mode can be low because its atoms are heavy, so these shares needn't show which atom is held most loosely.", "A separate calculation of its harmonic spectrum, by frozen waves, found no imaginary mode at its own wavevectors.", "The remaining notes are on the crystal's structure and ground state.", "The crystal lies 33 meV per atom above another structure of this formula, a measured one (COD 1528988) in space group P2_1/c."]}, "run_times": {"this_property": ["Drawing of randomly displaced supercells: 1 s on 4 vCPUs (AMD EPYC).", "r²SCAN single point, 112 runs: from 7 s (18 atoms, 12 k-points) to 34 s (30 atoms, 12 k-points) on 4 vCPUs (Intel Xeon), summing to 33 min.", "r²SCAN DFPT permittivity and Born charges with their ground state (6 atoms, 128 k-points, further k-points of its own for the field's response): 25 s on 4 vCPUs (Intel Xeon).", "phono3py and FourPhonon, phonon Boltzmann transport with three-phonon scattering and randomly sampled four-phonon processes, after a fit of force constants to given forces (6 atoms, 2,250 three-phonon q-points): 3.2 min on 16 vCPUs (AMD EPYC).", "Together these used 3.1 vCPU-hours."]}}